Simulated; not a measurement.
{"formula": "FeRh2Pt", "space_group": "I-4m2", "property": "Bader charges", "method": {"name": "r²SCAN, with Bader's analysis of the density", "program": "our DFT code", "known_error": "In our tests on over 100 crystals, our DFT code's and VASP's mean charges of an element differed by 0.01 e in the median, and by about 0.3 e at most, in perchlorates, where our DFT code's match a calculation with all the electrons."}, "notes": ["A Bader charge is not an oxidation state: in a salt it's usually smaller, and in an alloy it also counts how the atoms share the space.", "Our own script averages the atoms' charges, and gives any maximum of the density on a bond between two like atoms of a non-metal or metalloid to those atoms.", "Electrons between the atoms, as in an electride, count as an atom's unless the density has a maximum there.", "The values leave out spin–orbit coupling.", "The remaining notes are on the crystal's structure and ground state.", "r²SCAN puts the magnetic metals Cr, Fe and Co too low in energy beside many of their compounds, so one that has been made can seem unstable, most of all where that element is among its competing phases.", "r²SCAN can give a metal moments that are too large, or that the real one lacks, and can choose the wrong order."], "structure": {"cell": {"a": 3.816, "c": 7.627}, "sites": [["Fe", "2a", 0, 0, 0], ["Rh", "2b", 0, 0, 0.5], ["Rh", "2c", 0, 0.5, 0.25], ["Pt", "2d", 0, 0.5, 0.75]], "relaxed_in": "r²SCAN", "starting_structure": "a calculated one from the Alexandria database"}, "values": {"mean_charges_e": {"Fe": 0.84, "Rh": -0.12, "Pt": -0.6}, "mean_basin_volumes_Å3": {"Fe": 9.8, "Rh": 14.4, "Pt": 16.8}}, "ground_state": {"method": "r²SCAN", "program": "our DFT code", "energy_above_hull_meV_per_atom": 40, "magnetic_order": "ferromagnetic"}, "notes_on_the_results": {"notes": ["The remaining notes are on the crystal's structure and ground state.", "The crystal lies 40 meV per atom above another structure of this formula, one from OQMD in space group P4/mmm."]}, "run_times": {"this_property": ["Our DFT code, r²SCAN single point with Bader charges (4 atoms, 3,888 k-points, spin-polarised): 2.5 min on 4 vCPUs (Intel Xeon)."]}}